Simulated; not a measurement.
{"formula": "Mg6Au5", "space_group": "Immm", "property": "relaxed structure and formation energy", "method": {"name": "r²SCAN", "program": "our DFT code", "known_error": "On alloys and other crystals with few anions or none in our tests, it missed measured formation enthalpies by 0.05 eV per atom and volumes by 1.5% on average. Its competing phases and elements may have used any of our builds. Put on one zero, their energies agreed within 0.13 meV per atom in nine of ten, but about one magnetic run in fifty ended in another state."}, "notes": ["A learned potential took the relaxation's first steps, and DFT finished it. No distortion of lower symmetry was looked for, except any that an order of spins or orbitals brings, so the crystal may be unstable against one.", "The values with spin–orbit coupling rest on a further run, with no atom moved. All the others leave it out. In our tests on six compounds, our DFT code and VASP differed by 0.01 eV per atom on average in the coupling's effect on the formation energy.", "The hull is built from a list of measured and predicted phases of these elements, in the same method. Most of those were relaxed by a learned potential and then loosely by DFT, which in a few left the potential's cell as it was.", "In our tests the cohesive energies of 22 transition metals missed by 0.4 eV per atom on average, and a compound carries its elements' errors in proportion.", "The states at the Fermi level are averaged over about 0.1 eV.", "A label such as Mg1 counts that element's sites, in the structure's order.", "The formation energy is relative to hcp Mg and fcc Au."], "values": {"formation_energy_eV_per_atom": -0.567, "energy_above_hull_meV_per_atom": 19, "cohesive_energy_eV_per_atom": 3.06, "band_gap_eV": 0.0, "states_at_fermi_level_per_eV_per_atom": 0.3, "unenhanced_sommerfeld_coefficient_mJ_per_K2_per_mol_of_atoms": 0.7, "density_g_per_cm3": 9.16, "volume_Å3_per_atom": 18.63, "magnetic_order": "none", "formation_energy_with_spin_orbit_eV_per_atom": -0.577, "band_gap_with_spin_orbit_eV": 0.0, "states_at_fermi_level_with_spin_orbit_per_eV_per_atom": 0.31, "dimensions_of_bonding": 3, "is_polar": false, "nearest_neighbours_Å": {"Mg–Au": 2.77}, "neighbours": {"Mg1": "6 Au (2 at 2.79, 2 at 2.83 and 2 at 2.89 Å) and 5 Mg (1 at 3.19 and 4 at 3.20 Å)", "Mg2": "7 Au at 2.77 to 2.87 Å and 6 Mg at 3.20 to 3.33 Å", "Au1": "8 Mg (4 at 2.77 and 4 at 2.83 Å) and 4 Au at 3.29 Å [distorted cuboctahedron]", "Au2": "8 Mg (2 at 2.79, 4 at 2.83 and 2 at 2.89 Å) and 6 Au (2 at 3.19, 2 at 3.26 and 2 at 3.29 Å)", "Au3": "8 Mg (2 at 2.79, 4 at 2.80 and 2 at 2.87 Å) and 4 Au (2 at 3.19 and 2 at 3.26 Å) [distorted anticuboctahedron]"}, "lowest_mixture_of_other_formulas": [{"formula": "MgAu", "space_group": "Pm-3m", "share_of_atoms": 0.636, "formation_energy_eV_per_atom": -0.61, "structure_is_from": "the Materials Project"}, {"formula": "Mg5Au3", "space_group": "I4/mcm", "share_of_atoms": 0.364, "formation_energy_eV_per_atom": -0.542, "structure_is_from": "Alexandria"}], "energy_above_that_mixture_meV_per_atom": 19}, "structure": {"cell": {"a": 4.588, "b": 6.512, "c": 13.722}, "sites": [["Mg", "4g", 0, 0.2554, 0], ["Mg", "8l", 0, 0.2472, 0.3379], ["Au", "2b", 0, 0.5, 0.5], ["Au", "4i", 0, 0, 0.1721], ["Au", "4j", 0.5, 0, 0.3333]], "relaxed_in": "r²SCAN", "before_relaxation": {"source": "a calculated one from the Alexandria database", "space_group": "C2/m", "cell": {"a": 14.47, "b": 6.62, "c": 4.622, "beta": 107.39}, "sites": [["Mg", "4g", 0, 0.2564, 0], ["Mg", "8j", 0.1631, 0.253, 0.6629], ["Au", "2c", 0, 0, 0.5], ["Au", "4i", 0.1703, 0, 0.1705], ["Au", "4i", 0.3342, 0, 0.8335]]}}, "notes_on_the_results": {"notes": ["The crystal's relaxation began in space group C2/m with 11 atoms in the primitive cell, and ended within 0.03 Å of the higher symmetry of space group Immm.", "No other structure of this formula was found to lie lower.", "No lower state came from starting with parallel spins."]}, "run_times": {"relaxation_and_ground_state": ["The learned potential PET-MAD, first guess at the structure, which DFT may not use (11 atoms): 13 s on 4 vCPUs (Intel Xeon).", "Our DFT code, r²SCAN single point, 2 runs (11 atoms): 14 s (160 k-points, light settings) and 17 s (48 k-points, spin-polarised) on 4 vCPUs (AMD EPYC).", "Our DFT code, r²SCAN single point, 2 runs (11 atoms, 160 k-points, spin-polarised, light settings): 8 to 9 s each on 16 vCPUs (AMD EPYC).", "Our DFT code, r²SCAN relaxation, 2 runs (11 atoms): 17 s (192 k-points, 8 steps) and 23 s (480 k-points, 4 steps) on 16 vCPUs (AMD EPYC).", "Our DFT code, r²SCAN single point with band energies (11 atoms, 224 k-points, bands at 338 k-points): 20 s on 16 vCPUs (AMD EPYC).", "Our DFT code, r²SCAN single point with density of states (11 atoms, 100 k-points, 800-point k-mesh for the density of states): 12 s on 16 vCPUs (AMD EPYC).", "Our DFT code, r²SCAN+SOC single point with density of states (11 atoms, 100 k-points, 800-point k-mesh for the density of states): 45 s on 16 vCPUs (AMD EPYC).", "Together these used 39 vCPU-minutes."]}}